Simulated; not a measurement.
{"material": "amorphous Hf₆₅Al₂₇Si₈ oxide", "nominal_atomic_percent": {"Al": 9.42, "Hf": 22.69, "O": 65.1, "Si": 2.79}, "how_its_cells_were_made": "The learned potential PET-MAD-S 1.6 cooled 6 melts of about 102 atoms (starting temperature 4200 to 4500 K) at 93 to 98 K/ps, with its pressure corrected to DFT's, to 45% of their starting temperature, and then to 300 K in a few ps. VASP, in r²SCAN+rVV10 without spin, then relaxed each glass's atoms and volume at 0 K. Springs kept the hot anions from pairing. So fast a quench leaves more disorder than a real glass has, and the composition may really crystallise or unmix.", "cell": "Number 3 of 6. One cell's values scatter about the glass's.", "atoms_in_the_cell": {"Al": 8, "Hf": 23, "O": 64, "Si": 3}, "structure": {"method": "A learned potential's quench, last relaxed in r²SCAN+rVV10 by our DFT code.", "cubic_cell_side_angstrom": 10.617, "positions_angstrom": {"Al": [[3.91, 3.34, 3.78], [5.03, 1.36, 2.42], [9.33, 9.08, 2.22], [2.15, 6.48, 7.69], [3.81, 9.22, 2.56], [3.7, 8.87, 5.96], [6.91, 10.06, 3.23], [0.78, 2.28, 9.77]], "Hf": [[4.6, 7.11, 10.32], [9.66, 5.06, 7.29], [9.59, 1.84, 7.13], [6.14, 9.77, 8.28], [2.51, 6.31, 2.13], [3.66, 3.5, 0.59], [8.87, 5.8, 3.16], [5.11, 1.39, 5.56], [1.01, 4.22, 3.82], [2.27, 2.82, 7.11], [8.54, 2.08, 3.45], [7.5, 5.21, 10.26], [0.12, 5.04, 0.12], [1.95, 0.34, 4.8], [0.57, 7.39, 5.17], [6.98, 4.54, 5.48], [7.05, 7.55, 6.07], [5.95, 2.33, 8.54], [9.31, 9.61, 8.99], [9.13, 9.81, 5.29], [8.47, 1.84, 10.37], [4.75, 5.09, 7.74], [3.12, 0.25, 10.11]], "O": [[1.43, 1.22, 0.48], [7.83, 3.95, 3.69], [7.54, 8.97, 1.85], [8.81, 1.26, 5.32], [2.44, 3.36, 5.02], [5.3, 3.4, 4.93], [3.75, 5.53, 0.61], [2.35, 7.85, 6.48], [1.01, 1.46, 6.17], [8.86, 3.6, 6.2], [9.26, 7.87, 5.77], [2.24, 1.6, 8.83], [3.58, 0.06, 6.13], [0.55, 9.48, 4.92], [5.98, 5.97, 9.17], [4.25, 2.46, 7.1], [10.0, 3.15, 0.01], [7.65, 0.02, 9.63], [6.34, 0.77, 7.02], [8.04, 2.21, 8.35], [4.82, 0.5, 9.1], [0.57, 6.22, 6.84], [10.3, 2.95, 3.3], [1.3, 6.49, 9.32], [6.97, 3.3, 10.28], [4.54, 3.6, 9.41], [0.59, 5.23, 2.05], [3.26, 9.14, 4.22], [5.52, 6.02, 6.12], [1.1, 0.82, 3.11], [7.73, 8.67, 7.77], [7.36, 6.35, 4.34], [0.57, 9.02, 9.36], [9.57, 10.38, 7.16], [8.8, 10.39, 3.33], [3.78, 1.45, 3.84], [3.03, 8.68, 9.94], [10.21, 5.45, 4.65], [5.25, 8.64, 6.8], [6.55, 6.72, 0.84], [7.96, 5.91, 6.87], [7.97, 1.53, 1.62], [4.95, 3.15, 2.27], [8.6, 8.1, 10.33], [2.57, 9.97, 1.54], [10.1, 1.01, 9.28], [4.0, 7.67, 1.82], [8.83, 5.36, 1.17], [2.79, 4.23, 2.65], [4.1, 1.43, 0.79], [6.36, 3.85, 7.35], [1.28, 7.42, 0.96], [9.23, 5.33, 9.24], [2.75, 4.79, 7.35], [7.11, 9.2, 4.8], [9.76, 7.64, 3.1], [10.46, 9.94, 1.25], [3.77, 6.73, 8.51], [1.95, 6.39, 4.02], [0.32, 3.32, 7.98], [5.91, 8.74, 10.17], [1.75, 3.78, 10.47], [5.28, 10.16, 2.4], [6.43, 1.15, 3.82]], "Si": [[7.18, 8.19, 0.46], [1.52, 7.96, 10.07], [1.14, 0.17, 1.66]]}}, "density": {"method": "The volume that VASP's r²SCAN+rVV10 gave after the learned potential's quench.", "known_error": "It was 4% from the measured density (root mean square) in 45 oxide glasses and dense films.", "g_per_cm3": 7.53}, "thermal_conductivity": {"method": "Calculated by the harmonic theory of Allen and Feldman, in r²SCAN+rVV10 without spin, by our plane-wave PAW DFT code. That relaxed the cell's atoms again at its volume, to 0.003 eV/Å, and found its force constants by perturbation theory, at 500 eV and Γ. They were interpolated to 4×4×4 wavevectors, with the long-ranged forces of the Born charges. A mode's diffusivity sums its couplings to the others by the heat flux, and we gave that sum's delta function a Gaussian's standard deviation of 1.3 meV, which is four spacings of the lower half of the modes. The modes have Bose–Einstein statistics, and the structure is frozen at every temperature. Anharmonicity, the long free paths of sound waves, any electrons' heat and a film's interfaces are left out.", "known_error": "It usually reads low, and it failed its check on films. For about 55 bulk oxide glasses at room temperature, it gave a median 0.8 of the measured value, and 0.65 to 1.1 for eight in ten. About a quarter of those were measured as diffusivities, which we multiplied by our own heat capacities. For 19 oxide and nitride films the median was 0.8 too, but that range was 0.5 to 1.6, and it predicted the changes between one laboratory's films no better than assuming none. In–Zn and In–Ga–Zn oxides read 0.45 to 0.75, and no oxide of Hf or Zr could be checked. Other temperatures are nearly unchecked, and the cold values can be much lower still, as Si₃N₄'s was at 100 K.", "at_300_k_w_per_m_k": 0.795, "along_x_y_and_z_at_300_k_w_per_m_k": [0.795, 0.79, 0.801], "by_temperature_w_per_m_k": {"100 K": 0.368, "150 K": 0.521, "200 K": 0.64, "250 K": 0.73, "300 K": 0.795, "400 K": 0.88, "500 K": 0.928, "600 K": 0.957}}, "dielectric_response": {"method": "Perturbation theory in r²SCAN+rVV10 by our DFT code, on a shifted 2×2×2 mesh, with the ions' part from the harmonic modes at Γ. One soft mode can dominate that part in a cell.", "known_error": "These weren't themselves checked against measurements. In 356 oxide cells both constants were a median 2% above those of a method in VASP, whose static constant erred by about 25% against measured oxides. That one was 1.6 to 1.8 times too high for five of nine films with much La or Zr, and only 0.4 to 0.6 of the four highest measured constants, those of Nb₂O₅, SrTa₂O₆, LaLuO₃ and a bismuth borate.", "electronic_dielectric_constant": 3.81, "static_dielectric_constant": 13.9, "mean_born_charges_e": {"Al": 2.99, "Hf": 4.83, "O": -2.27, "Si": 3.4}}, "run_times": ["r²SCAN+rVV10 relaxation, perturbation theory with a field and Allen–Feldman sums in our DFT code (98 atoms): 658 s on 16 vCPUs (AMD EPYC)."]}